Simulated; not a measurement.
{"formula": "Mg2AgAu", "space_group": "Fm-3m", "property": "optical response and colour of a metal", "method": {"name": "r²SCAN", "program": "dft", "known_error": "In our tests on 21 metals, its reflectance near 633 nm missed the measured one by 4 percentage points in the median, but by 19 to 28 in copper, TiN and AuAl₂, and in an earlier test by 38 in VN."}, "notes": ["The spectrum is that of independent particles, without local fields or spin–orbit coupling. The free electrons' damping isn't calculated, but taken as 0.1 eV. The transitions between bands are smeared by 0.1 eV, and their lifetimes, which would smooth peaks and dips, are left out.", "A reflectance is a flat surface's at normal incidence, and the colour is that of its mirror reflection in daylight. They and ε are means over polarisations. The film is free-standing and has that mean ε, and the sunlight is AM1.5G. The sphere is far smaller than the wavelength, and a value for a range is a mean over photon energy. The dip is the lowest clear local minimum from 390 to 750 nm, and its place is only rough.", "r²SCAN puts the filled d bands of Ag and Au too high, so any transitions from them begin too low, in a true metal by some tenths of an eV.", "The lowest plasmon is taken as the first energy at which ε₁ rises through zero with an ε₂ under 2, or under 5 if that zero is sharp. The strongest peak of energy loss can lie far higher."], "values": {"unscreened_plasma_energy_of_free_electrons_eV": 8.35, "lowest_plasmon_eV": 7.85, "interband_onset_eV": null, "reflectance_percent": {"450 nm": 84, "550 nm": 82, "633 nm": 71, "650 nm": 70}, "permittivity_at_633_nm": {"ε1": -16, "ε2": 24}, "dip_in_reflectance": {"wavelength_nm": 650, "reflectance_percent": 70}, "interband_ε2": {"0.5 eV": 36, "0.75 eV": 14, "1 eV": 16, "1.25 eV": 22, "1.5 eV": 18, "2 eV": 24, "3 eV": 3.5, "5 eV": 3.9}, "plasmonic_quality_−ε1/ε2_at_633_nm": 0.65, "colour_CIELAB": {"L*": 92, "a*": -4, "b*": -3, "C*": 5}, "sunlight_absorbed_by_an_opaque_piece_percent": 18, "daylight_through_a_10_nm_film_percent": 19, "absorption_of_a_small_sphere_in_water_um2_per_um3": {"400 to 700 nm": 9.5, "700 to 1350 nm": 2.9}, "mean_interband_ε2_from_800_to_2500_nm": 18}, "structure": {"cell": {"a": 6.561}, "sites": [["Mg", "8c", 0.25, 0.25, 0.25], ["Ag", "4a", 0, 0, 0], ["Au", "4b", 0.5, 0.5, 0.5]], "relaxed_in": "r²SCAN", "starting_structure": "a calculated one from the Open Quantum Materials Database"}, "ground_state": {"method": "r²SCAN", "program": "dft", "energy_above_hull_meV_per_atom": 0, "magnetic_order": "none"}, "notes_on_the_results": {"notes": ["With the transitions between bands, the lowest plasmon lies at 7.85 eV, where the mean ε₁ rises through zero and ε₂, with the free electrons' part, is 1.4.", "Up to 8 eV, the mean ε₂ of the transitions between bands has local peaks of 23 at 1.2 eV, 24 at 2.0 eV and 4.0 at 5.1 eV. It is already over 1 at 0.3 eV, the lowest energy that is looked at, so no onset is given. A clear window, in which it stays under 1 just above the plasmon, is looked for only where the plasmon lies under 5 eV.", "Between 0.5 and 5 eV, a small sphere of it in water absorbs with its most prominent peak at 3.99 eV, where its cross-section for each volume is 281 μm² per μm³ and ε is −3.5 + 1.5i. The sphere's plasmon needs ε₁ near −3.5 and a small ε₂."]}, "run_times": {"this_property": ["r²SCAN single point with independent-particle optics (4 atoms, 1,024 k-points, 22 empty bands): 81 s on 4 vCPUs (AMD EPYC)."]}}